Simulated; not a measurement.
{"material": "amorphous SiO₂/largely crystalline HfO₂ with an oxide layer of 75% Ti and 25% Mg", "family": "dipole layers between amorphous silica and largely crystalline hafnia", "design": {"dopant": "Mg", "codopant": "Ti", "share": 75}, "added_cations_1e14_per_cm2": {"Mg": 1.81, "Ti": 5.44}, "method": "Learned potentials made this structure. NEP89 quenched the two films, and PET-MAD relaxed them, and then, with every mass set to 25 u, melted the middle of the stack at 5000 K, held it at 3200 K for 4.5 ps, cooled it to 1400 K in 9 ps and then to 100 K, and relaxed it. r²SCAN at 500 eV (PAW, Γ point, dipole correction) then relaxed it for up to 12 steps, towards 0.12 eV/Å. Atoms tagged 0 stayed where the potentials put them, and those tagged 2 moved as one body. The undoped stacks' and crystalline oxides' values were calculated beforehand in the DFT code, with the same PAW files. A threshold shift is the vacuum step of a blank, which is the same stack with a layer of HfO₂, less this stack's.", "check_against_measurements": "This method missed its check: for six elements, differences between mean shifts were 0.32 V off, where 0.25 was allowed and predicting no change gives 0.44. That supports a large change's direction, and not its size. The other quantities are unchecked. Measured with Ti alone, in other stacks: about +0.25 V for 1 nm of its oxide (Maeng et al., Applied Physics Letters 96, 082905, 2010).", "limits": "There is no silicon channel, gate metal or fixed charge, and the layer was put at the interface by hand. The potentials have no explicit long-range electrostatics. PET-MAD's energies favour large dipoles more than r²SCAN's do, so it probably exaggerates differences between layers. The slab's free faces can set its gap. The melt's height is fixed by an assumed volume for each oxide, which the added thickness mostly repeats.", "note": "This is one small glass. Its step scatters from glass to glass by 0.6 to 1.2 V, depending on the layer, so only the mean of many is a prediction. A state's shares are as the DFT code divides it among the atoms, and another division would give other shares.", "zero_of_the_shifts": "The blank only adds HfO₂ to HfO₂, which should shift nothing, yet its vacuum step lies 0.26 ± 0.05 V from that of the stack with no layer, for an unknown cause. So the zero of these shifts is unsure by about that much, and those from the blank were mostly more negative than the measured ones. This layer's mean shift is negative from the blank and positive from the stack with no layer, so the calculation doesn't show which way it moves a threshold.", "threshold_shift_of_all_cells_V": {"mean": -0.209, "standard_error": 0.064, "cells": 125, "mean_from_the_stack_with_no_layer": 0.057}, "r2SCAN": {"vacuum_step_hafnia_less_silica_eV": -1.949, "slab_gap_eV": 3.347, "highest_filled_state_shares": {"Si": 0.01, "O": 0.95, "Hf": 0.02, "Mg": 0.0, "Ti": 0.02}, "lowest_empty_state_shares": {"Si": 0.0, "O": 0.25, "Hf": 0.06, "Mg": 0.0, "Ti": 0.69}, "threshold_shift_V": 0.423, "largest_force_left_eV_per_angstrom": 0.119, "dopants": {"Mg": {"effective_coordination_number": 4.9, "oxygen_bond_angstrom": 2.065, "share_of_its_oxygens_on_Si": 0.1, "share_of_its_oxygens_on_Hf": 0.8}, "Ti": {"effective_coordination_number": 4.16, "oxygen_bond_angstrom": 1.856, "share_of_its_oxygens_on_Si": 0.3, "share_of_its_oxygens_on_Hf": 0.57}}, "Si_O_Si_bridges": 44, "oxygens_on_one_Si": 8, "O_O_bonds": 0}, "structure_from_the_learned_potentials": {"cell_angstrom": [10.5, 10.5, 29.0], "elements": "Si Si O O Si O Si O Si Si O O O O O O Si O O Si O O Si O O O O O Si O O O O Si O O Si Si O O Si O Si Si O O Si Si O O O O O O Si O O O O O O O Si O O Si O Si Si O O Si O O O Hf Hf O Hf Hf O Hf Hf O O O O O O Hf O O O O O O O O O Hf Hf O O O Hf Hf O O O Hf O O O O Hf O Hf O O Hf Hf O Hf Hf Hf Hf O O O O O Hf O Hf O O O O O Hf O O O Hf Mg O Ti O O O Ti Ti O O O O O O O O Ti Ti Mg O O Ti", "tags": "1010111100011110001000011011000000011001111000111010100111000110000100011122122211121221221112212221211211121222212111221211212111222211212111221111111111111111111111", "positions_angstrom": [[1.7, 5.993, 12.832], [3.743, 7.962, 6.276], [9.389, 7.729, 13.483], [6.683, 7.696, 8.171], [9.824, 5.051, 10.891], [1.266, 7.898, 9.571], [6.158, 9.766, 12.165], [2.71, 5.631, 9.333], [7.82, 4.75, 7.329], [2.595, 2.684, 7.606], [5.491, 1.182, 6.442], [3.156, 10.457, 12.176], [5.759, 4.634, 12.488], [4.343, 1.416, 10.514], [5.966, 9.847, 10.536], [7.615, 5.301, 8.848], [2.109, 6.927, 8.586], [10.08, 1.79, 8.442], [6.339, 6.536, 10.666], [6.416, 6.373, 9.056], [4.412, 10.348, 8.404], [3.906, 3.559, 7.925], [4.159, 0.345, 6.868], [7.703, 9.538, 12.535], [6.926, 6.757, 13.234], [9.396, 4.462, 7.166], [9.287, 1.851, 13.28], [5.61, 0.703, 12.746], [6.806, 7.455, 6.559], [1.114, 6.364, 7.454], [6.284, 1.548, 8.939], [2.072, 2.208, 9.042], [2.573, 7.153, 5.424], [4.028, 4.717, 9.046], [5.128, 5.672, 8.393], [10.345, 3.717, 10.122], [10.134, 7.758, 9.609], [6.64, 1.864, 7.374], [7.368, 5.939, 6.304], [3.073, 5.157, 12.538], [0.095, 1.147, 12.587], [0.483, 5.418, 11.952], [9.21, 8.917, 12.4], [9.496, 8.738, 6.631], [3.752, 9.564, 5.976], [1.523, 3.654, 6.932], [4.185, 1.223, 12.099], [0.516, 2.304, 9.665], [4.375, 4.093, 10.464], [0.493, 5.216, 5.236], [8.352, 5.033, 11.637], [6.892, 3.44, 7.096], [10.313, 10.049, 12.716], [9.544, 8.254, 8.192], [1.056, 6.641, 5.862], [9.826, 6.198, 9.769], [9.436, 8.502, 10.85], [0.426, 1.42, 11.016], [3.296, 7.754, 7.84], [2.926, 1.389, 6.715], [8.011, 1.134, 6.976], [1.366, 1.526, 13.533], [4.257, 4.167, 12.072], [10.473, 7.84, 5.679], [5.292, 7.533, 5.944], [9.605, 1.288, 6.948], [10.063, 10.273, 6.566], [5.273, 0.487, 9.605], [0.107, 3.94, 6.228], [7.954, 8.522, 6.089], [10.096, 2.412, 5.84], [6.897, 5.723, 12.003], [2.972, 7.877, 19.386], [0.431, 9.265, 20.126], [1.958, 4.001, 21.947], [8.677, 0.5, 23.329], [9.462, 0.313, 19.59], [4.676, 7.506, 21.753], [3.431, 0.502, 23.338], [6.092, 2.252, 22.228], [9.392, 5.503, 16.024], [1.8, 9.351, 18.356], [8.835, 1.321, 15.165], [9.928, 4.004, 21.742], [3.729, 2.616, 18.771], [9.927, 0.503, 21.746], [4.727, 2.256, 23.705], [5.634, 9.27, 20.122], [4.676, 0.506, 21.75], [0.844, 5.752, 22.228], [0.993, 4.117, 18.187], [8.863, 5.701, 18.956], [7.586, 10.491, 15.668], [9.925, 7.503, 21.743], [1.957, 7.504, 21.948], [2.813, 0.243, 19.418], [9.975, 2.255, 23.703], [7.535, 9.253, 23.752], [7.534, 5.748, 23.757], [7.066, 9.334, 17.24], [6.091, 9.252, 22.23], [3.87, 5.522, 18.97], [2.93, 8.247, 16.952], [2.284, 2.252, 23.764], [9.711, 7.49, 19.631], [1.868, 2.029, 18.222], [8.361, 7.786, 16.438], [2.285, 9.253, 23.763], [6.233, 5.924, 15.716], [3.429, 7.502, 23.34], [7.206, 0.502, 21.937], [4.677, 4.01, 21.753], [1.956, 0.502, 21.95], [2.516, 0.383, 16.944], [0.844, 2.252, 22.232], [5.986, 2.17, 20.014], [7.569, 5.952, 17.156], [6.002, 5.752, 20.21], [9.976, 9.248, 23.703], [8.68, 7.499, 23.329], [10.123, 4.075, 19.636], [7.533, 2.25, 23.752], [4.751, 0.545, 19.515], [4.955, 7.388, 19.586], [0.843, 9.252, 22.231], [2.04, 6.14, 18.56], [7.207, 4.002, 21.938], [3.8, 7.217, 14.462], [0.777, 2.348, 20.067], [1.208, 5.813, 14.382], [7.203, 7.5, 21.945], [3.429, 4.002, 23.339], [9.975, 5.75, 23.7], [8.68, 4.0, 23.328], [0.716, 5.809, 20.156], [0.323, 0.476, 18.224], [4.726, 5.753, 23.714], [6.374, 7.425, 18.101], [2.283, 5.753, 23.759], [5.08, 4.007, 19.513], [10.449, 0.309, 15.521], [7.724, 0.61, 18.31], [4.728, 9.255, 23.709], [6.089, 5.75, 22.236], [0.772, 4.467, 16.002], [2.842, 9.81, 14.642], [7.574, 2.437, 18.137], [8.49, 2.694, 16.606], [2.019, 7.594, 12.584], [6.546, 4.067, 18.075], [5.683, 7.232, 14.572], [1.598, 0.887, 15.259], [3.899, 2.698, 12.697], [5.767, 8.665, 15.677], [2.224, 5.706, 16.634], [0.66, 8.066, 15.611], [5.134, 8.663, 12.829], [1.443, 2.542, 16.187], [8.783, 2.547, 19.465], [5.268, 10.329, 17.708], [9.685, 7.187, 15.212], [2.3, 7.189, 15.577], [4.1, 9.697, 16.219], [0.578, 7.584, 18.21], [8.542, 8.999, 19.108], [3.242, 8.893, 13.108]]}, "structure_after_r2SCAN": {"cell_angstrom": [10.5, 10.5, 29.0], "elements": "Si Si O O Si O Si O Si Si O O O O O O Si O O Si O O Si O O O O O Si O O O O Si O O Si Si O O Si O Si Si O O Si Si O O O O O O Si O O O O O O O Si O O Si O Si Si O O Si O O O Hf Hf O Hf Hf O Hf Hf O O O O O O Hf O O O O O O O O O Hf Hf O O O Hf Hf O O O Hf O O O O Hf O Hf O O Hf Hf O Hf Hf Hf Hf O O O O O Hf O Hf O O O O O Hf O O O Hf Mg O Ti O O O Ti Ti O O O O O O O O Ti Ti Mg O O Ti", "tags": "1010111100011110001000011011000000011001111000111010100111000110000100011122122211121221221112212221211211121222212111221211212111222211212111221111111111111111111111", "positions_angstrom": [[1.829, 5.992, 12.822], [3.743, 7.962, 6.276], [9.55, 7.723, 13.462], [6.683, 7.696, 8.171], [9.919, 5.061, 10.892], [1.291, 7.918, 9.564], [6.309, 9.794, 12.127], [2.71, 5.627, 9.338], [7.82, 4.75, 7.329], [2.595, 2.684, 7.606], [5.491, 1.182, 6.442], [3.306, 10.426, 12.188], [5.868, 4.624, 12.464], [4.381, 1.399, 10.516], [6.068, 9.86, 10.506], [7.615, 5.301, 8.848], [2.109, 6.927, 8.586], [10.08, 1.79, 8.442], [6.396, 6.54, 10.672], [6.416, 6.373, 9.056], [4.412, 10.348, 8.404], [3.906, 3.559, 7.925], [4.159, 0.345, 6.868], [7.845, 9.577, 12.532], [7.1, 6.728, 13.214], [9.396, 4.462, 7.166], [9.528, 1.885, 13.342], [5.751, 0.727, 12.706], [6.806, 7.455, 6.559], [1.114, 6.364, 7.454], [6.284, 1.548, 8.939], [2.072, 2.208, 9.042], [2.573, 7.153, 5.424], [4.028, 4.717, 9.046], [5.128, 5.672, 8.393], [10.41, 3.712, 10.144], [10.163, 7.769, 9.598], [6.64, 1.864, 7.374], [7.368, 5.939, 6.304], [3.18, 5.136, 12.528], [0.278, 1.13, 12.601], [0.594, 5.465, 11.938], [9.339, 8.931, 12.404], [9.496, 8.738, 6.631], [3.752, 9.564, 5.976], [1.523, 3.654, 6.932], [4.302, 1.22, 12.1], [0.534, 2.289, 9.665], [4.431, 4.087, 10.45], [0.493, 5.216, 5.236], [8.45, 5.013, 11.628], [6.892, 3.44, 7.096], [10.449, 10.046, 12.756], [9.544, 8.254, 8.192], [1.056, 6.641, 5.862], [9.872, 6.206, 9.772], [9.516, 8.539, 10.846], [0.504, 1.4, 11.018], [3.296, 7.754, 7.84], [2.926, 1.389, 6.715], [8.011, 1.134, 6.976], [1.587, 1.47, 13.519], [4.368, 4.156, 12.056], [10.473, 7.84, 5.679], [5.292, 7.533, 5.944], [9.605, 1.288, 6.948], [10.063, 10.273, 6.566], [5.299, 0.47, 9.593], [0.107, 3.94, 6.228], [7.954, 8.522, 6.089], [10.096, 2.412, 5.84], [7.002, 5.71, 11.973], [3.468, 7.936, 19.354], [0.918, 9.282, 20.13], [2.502, 4.034, 21.94], [9.222, 0.533, 23.322], [9.911, 0.304, 19.613], [5.221, 7.539, 21.746], [3.975, 0.535, 23.331], [6.636, 2.285, 22.221], [9.708, 5.459, 16.039], [2.247, 9.397, 18.379], [9.183, 1.31, 15.22], [10.473, 4.037, 21.736], [4.239, 2.619, 18.75], [10.472, 0.536, 21.74], [5.271, 2.288, 23.698], [6.149, 9.3, 20.12], [5.221, 0.539, 21.744], [1.389, 5.785, 22.222], [1.45, 4.127, 18.139], [9.357, 5.712, 18.97], [7.944, 10.469, 15.686], [10.47, 7.536, 21.737], [2.502, 7.537, 21.942], [3.303, 0.281, 19.415], [10.52, 2.288, 23.696], [8.079, 9.286, 23.746], [8.079, 5.781, 23.751], [7.463, 9.306, 17.25], [6.636, 9.285, 22.224], [4.334, 5.554, 18.963], [3.249, 8.206, 16.929], [2.829, 2.285, 23.757], [10.197, 7.488, 19.63], [2.359, 2.055, 18.212], [8.722, 7.756, 16.4], [2.83, 9.286, 23.756], [6.572, 5.892, 15.773], [3.974, 7.535, 23.333], [7.751, 0.535, 21.93], [5.221, 4.043, 21.746], [2.501, 0.535, 21.943], [2.919, 0.377, 16.947], [1.388, 2.285, 22.225], [6.5, 2.217, 20.007], [7.974, 5.913, 17.16], [6.487, 5.776, 20.208], [10.52, 9.281, 23.696], [9.225, 7.532, 23.323], [10.644, 4.103, 19.624], [8.078, 2.283, 23.745], [5.237, 0.575, 19.507], [5.428, 7.422, 19.6], [1.388, 9.284, 22.225], [2.531, 6.211, 18.48], [7.752, 4.035, 21.931], [4.089, 7.183, 14.456], [1.359, 2.441, 20.078], [1.364, 5.808, 14.383], [7.748, 7.533, 21.938], [3.974, 4.035, 23.332], [10.52, 5.782, 23.693], [9.224, 4.032, 23.321], [1.262, 5.831, 20.129], [0.773, 0.54, 18.283], [5.271, 5.786, 23.708], [6.806, 7.427, 18.108], [2.828, 5.786, 23.752], [5.546, 4.046, 19.512], [10.807, 0.331, 15.611], [8.112, 0.597, 18.391], [5.273, 9.288, 23.702], [6.634, 5.783, 22.229], [1.125, 4.449, 16.004], [3.162, 9.795, 14.662], [8.018, 2.426, 18.235], [8.868, 2.665, 16.661], [2.202, 7.584, 12.646], [7.022, 4.09, 18.105], [5.972, 7.17, 14.629], [1.945, 0.89, 15.251], [4.036, 2.695, 12.706], [6.107, 8.626, 15.692], [2.59, 5.703, 16.563], [0.934, 8.076, 15.548], [5.328, 8.673, 12.806], [1.881, 2.543, 16.168], [9.328, 2.526, 19.473], [5.658, 10.29, 17.708], [9.998, 7.131, 15.148], [2.574, 7.199, 15.526], [4.46, 9.67, 16.215], [1.026, 7.619, 18.196], [9.039, 8.989, 19.083], [3.473, 8.878, 13.109]]}, "run_times": ["melt and quench of 2 cells with the learned potential PET-MAD, 64 runs (166 atoms): 2,293 to 5,733 s each on 4 vCPUs (AMD EPYC, Intel Xeon).", "r²SCAN relaxation, 127 runs (166 atoms): 90 to 1,188 s each on 16 vCPUs (AMD EPYC, Intel Xeon).", "HSE06 single point, 4 runs (166 atoms): 429 to 590 s each on 16 vCPUs (AMD EPYC)."]}